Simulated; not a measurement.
{"formula": "Fr6ICl5", "space_group": "C2/m", "property": "electric field gradients and quadrupole couplings", "method": {"name": "r²SCAN+rVV10", "program": "dft", "known_error": "In our tests on 74 crystals, 83 quadrupole couplings of various elements lay typically 10% from the measured ones, and within 25% four times in five, though small ones can be far off."}, "notes": ["The gradients are for atoms at rest. Vzz is the tensor's principal value of largest size. A coupling is the size of eQVzz/h, for the isotope's tabulated quadrupole moment Q (Stone, IAEA, INDC(NDS)-0833, 2021). A site's number counts its element's sites in the structure's order.", "Spin–orbit coupling is left out, which can move the gradients at and beside I. In our tests it moved some heavy elements' by next to nothing, and Bi's in Bi₂Se₃ by over half.", "We haven't compared a gradient at Fr1 and Fr2 with measurement, so the known error doesn't cover it.", "The remaining notes are on the crystal's structure and ground state.", "Nearly all the compounds of Fr from which the hull is built are copies of like elements' compounds, so a missing competing phase is likelier than usual.", "The gap of a halide in r²SCAN+rVV10 is typically 25 to 35% too narrow, by our tests.", "With spin–orbit coupling a gap in r²SCAN+rVV10 is usually too narrow, so it needn't be nearer the real one than the gap without."], "caution": "Some of these results are doubtful; see the notes after them.", "values": {"sites": {"Fr1": {"Vzz_1e21_V_per_m2": -4.65, "asymmetry": 0.93}, "Fr2": {"Vzz_1e21_V_per_m2": -4.98, "asymmetry": 0.6}, "I": {"Vzz_1e21_V_per_m2": -1.08, "asymmetry": 0.1, "isotope": "127I", "quadrupole_coupling_size_MHz": 18.0, "highest_NQR_line_MHz": 5.39}, "Cl1": {"Vzz_1e21_V_per_m2": -0.9, "asymmetry": 0.87, "Vzz_axis": "towards a neighbouring Fr", "isotope": "35Cl", "quadrupole_coupling_size_MHz": 1.79, "highest_NQR_line_MHz": 0.999}, "Cl2": {"Vzz_1e21_V_per_m2": 0.34, "asymmetry": 0.28, "Vzz_axis": "at 62° to its shortest bond (to Fr)", "isotope": "35Cl", "quadrupole_coupling_size_MHz": 0.681, "highest_NQR_line_MHz": 0.345}, "Cl3": {"Vzz_1e21_V_per_m2": 0.56, "asymmetry": 0.11, "Vzz_axis": "at 78° to its shortest bond (to Fr)", "isotope": "35Cl", "quadrupole_coupling_size_MHz": 1.11, "highest_NQR_line_MHz": 0.558}}}, "structure": {"cell": {"a": 8.811, "b": 15.271, "c": 8.812, "beta": 109.7}, "sites": [["Fr", "4i", 0.2678, 0, 0.7432], ["Fr", "8j", 0.2355, 0.3234, 0.7385], ["I", "2a", 0, 0, 0], ["Cl", "2d", 0, 0.5, 0.5], ["Cl", "4g", 0, 0.3305, 0], ["Cl", "4h", 0, 0.1582, 0.5]], "relaxed_in": "r²SCAN+rVV10", "starting_structure": "a guess, made by putting other elements into another crystal's structure, with its cell estimated from like compounds, by learned potentials and a fit to DFT's volumes"}, "ground_state": {"method": "r²SCAN+rVV10", "program": "dft", "energy_above_hull_meV_per_atom": 60, "magnetic_order": "none"}, "notes_on_the_results": {"notes": ["By Löwdin's projections, Cl1's p orbital along the axis of Vzz holds 1.94 electrons, and the two across it 1.94 each on average; Cl2's p orbital along the axis of Vzz holds 1.94 electrons, and the two across it 1.94 each on average; Cl3's p orbital along the axis of Vzz holds 1.94 electrons, and the two across it 1.94 each on average. These counts move charge from anions to cations, so they compare only between sites with like neighbours, and to about 0.03 electron. In our tests an imbalance of under 0.2 electron followed the gradient poorly.", "Where the asymmetry is near 1, Vzz's sign and axis say little."]}, "run_times": {"this_property": ["r²SCAN+rVV10 single point with electric field gradients (12 atoms, 80 k-points): 25 s on 16 vCPUs (Intel Xeon).", "r²SCAN+rVV10 single point (12 atoms, 80 k-points): 50 s on 16 vCPUs (Intel Xeon).", "Together these used 20 vCPU-minutes."]}}